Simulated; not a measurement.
{"formula": "ScHf2Ti3N6", "space_group": "C2/m", "property": "orbital make-up of the electronic states", "method": {"name": "r²SCAN, with Löwdin's projections of the states", "program": "our DFT code", "known_error": "In our tests on 61 crystals, our DFT code and VASP agreed within 0.05 eV on a centre and 1 point on a share nine times in ten, but another choice of orbitals often changes a share by 10 to 60% of itself, and typically moves a centre by 0.1 eV, or by 0.3 for an early metal's d and 0.7 for a metal's p."}, "notes": ["Our DFT code projects the states on free atoms' orbitals, made orthogonal by Löwdin's method, and our own script averages over energy, so counts and shares are approximate.", "A shell's centre is the mean energy of the middle 80% of its filled states, over all its element's atoms, and its marks are the means around their 10% and 90% points. Its count includes its share of the bonds, so a formally empty shell has one too.", "What a shell has below the lowest energy that is counted, as in the 2s bands of N, O and F, is left out, so its count can be short.", "Energies are from the Fermi level, and states are counted down to −12 eV. A shell may have gaps between its marks, so its centre is a mean and needn't be a level. Weight in a distant band can pull a mark far out, and the centre too.", "Densities of states are of both spins, and are converged to about 5%, except beside narrow peaks and in dips. Those at the Fermi level are averaged over about 0.1 eV, so beside a steep edge they take in its tail.", "The rest of the states lies in shells that aren't named, such as most elements' outer s, or in no orbital, as between the atoms. Most metals' empty p shells aren't projected on, so their neighbours' counts and shares take in part of that weight.", "The d shell of Sc is wide enough to take in part of the neighbours' states, so its weight in the filled states and at the Fermi level can be too high.", "These states are calculated without spin–orbit coupling, which would split Hf 5d."], "values": {"filled_shells": {"Sc 3d": {"electrons_per_atom": 1.6, "centre_eV": -4.33, "lower_mark_eV": -6.7, "upper_mark_eV": -0.7}, "Hf 5d": {"electrons_per_atom": 2.3, "centre_eV": -5.03, "lower_mark_eV": -7.3, "upper_mark_eV": -0.9}, "Ti 3d": {"electrons_per_atom": 2.5, "centre_eV": -3.71, "lower_mark_eV": -6.6, "upper_mark_eV": -0.3}, "N 2p": {"electrons_per_atom": 4.2, "centre_eV": -5.36, "lower_mark_eV": -7.1, "upper_mark_eV": -3.7}}, "states_at_the_fermi_level_per_eV_per_atom": 0.36, "mean_states_per_eV_per_atom_in_ranges_from_the_fermi_level": {"−1.5 to 0 eV": 0.23, "−0.3 to 0 eV": 0.34, "0 to 0.3 eV": 0.4, "0 to 1.5 eV": 0.5}, "shares_at_the_fermi_level_percent": {"Ti 3d": 66, "N 2p": 13, "Hf 5d": 13, "Sc 3d": 6, "the rest": 2}, "states_at_the_fermi_level_per_eV_per_atom_of_its_element": {"Sc 3d": 0.27, "Hf 5d": 0.28, "Ti 3d": 0.96, "N 2p": 0.094}}, "structure": {"cell": {"a": 13.479, "b": 3.103, "c": 6.187, "beta": 103}, "sites": [["Sc", "2a", 0, 0, 0], ["Hf", "4i", 0.3353, 0, 0.6695], ["Ti", "2c", 0, 0, 0.5], ["Ti", "4i", 0.3362, 0, 0.1687], ["N", "4i", 0.1651, 0, 0.5878], ["N", "4i", 0.1692, 0, 0.0785], ["N", "4i", 0.4982, 0, 0.2558]], "relaxed_in": "r²SCAN", "starting_structure": "a calculated one from the Alexandria database"}, "ground_state": {"method": "r²SCAN", "program": "our DFT code", "energy_above_hull_meV_per_atom": 35, "magnetic_order": "none"}, "notes_on_the_results": {"notes": ["Within 1.5 eV of the Fermi level the density of states, per eV and atom and averaged over about 0.1 eV, is highest (0.81) at the upper end of that range. Within 1.5 eV of the Fermi level it is lowest (0.12) at the lower end of that range."]}, "run_times": {"this_property": ["Our DFT code, r²SCAN single point with density of states (12 atoms, 864 k-points, 5,324-point k-mesh for the density of states): 79 s on 16 vCPUs (AMD EPYC)."]}}